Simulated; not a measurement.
{"formula": "SrCoRuO6", "space_group": "P312", "property": "dielectric response", "method": {"name": "r²SCAN+U (U = 2.3 eV on Co) finite displacements for the vibrations and the Born charges, by forces and Berry phases, and HSE06 perturbation theory for the electronic permittivity, at 0 K, in its magnetic order", "program": "dft", "known_error": "In our tests of this method on magnetic insulators in which HSE06 gave a value, most of them with a U, the electronic permittivity was typically 5% from the measured one (12 crystals, whose mean errors reached 10%), and the static one typically 7% (15, many measured at room temperature, whose mean errors reached 21%), but no tested crystal had a moment on a 4d or 5d metal."}, "notes": ["Perturbation theory here doesn't take r²SCAN with spin, so the electronic permittivity is HSE06's, on the same structure.", "The indices and the reflectance, at normal incidence, hold well below the gap and above the vibrations, and the polarisability is by Clausius and Mossotti's relation. A single permittivity is a mean over directions, and the single index and the reflectance follow from the mean electronic permittivity. The principal indices are listed lowest first, and the birefringence is their spread.", "Tensors have x along a and y in the plane of a and b, and a Born tensor is that of the atom at its site's listed position, with a row for each direction of the field.", "The listed frequencies are harmonic, at Γ and transverse, with each degenerate set given once. Stability away from Γ wasn't calculated.", "The static permittivity is for a cell that keeps its shape, so it leaves out any part from a piezoelectric strain.", "The remaining notes are on the crystal's structure and ground state.", "r²SCAN+U can choose the wrong magnetic order, or give one to a crystal that really has none."], "caution": "Some of these results are doubtful; see the notes after them.", "structure": {"cell": {"a": 5.022, "c": 5.294}, "sites": [["Sr", "1a", 0, 0, 0], ["Co", "1d", "1/3", "2/3", 0.5], ["Ru", "1f", "2/3", "1/3", 0.5], ["O", "6l", 0.0028, 0.3909, 0.698]], "relaxed_in": "r²SCAN+U (U = 2.3 eV on Co)", "starting_structure": "a calculated one from the Alexandria database"}, "values": {"static_permittivity": 14.0, "electronic_permittivity": 7.53, "ionic_permittivity": 6.46, "refractive_index": 2.74, "principal_refractive_indices": [1.974, 3.059, 3.059], "birefringence": 1.085, "reflectance_below_the_gap": 0.217, "electronic_polarisability_Å3_per_formula_unit": 18.9, "static_permittivity_tensor": [[15.4, 0, 0], [0, 15.4, 0], [0, 0, 11.2]], "electronic_permittivity_tensor": [[9.35, 0, 0], [0, 9.35, 0], [0, 0, 3.9]], "born_charges_e": [{"site": "Sr", "mean": 2.86, "tensor": [[2.43, 0, 0], [0, 2.43, 0], [0, 0, 3.71]]}, {"site": "Co", "mean": 1.57, "tensor": [[1.9, 0, 0], [0, 1.9, 0], [0, 0, 0.92]]}, {"site": "Ru", "mean": 5.49, "tensor": [[6.35, 0, 0], [0, 6.35, 0], [0, 0, 3.76]]}, {"site": "O", "mean": -1.65, "tensor": [[-2.42, 0.05, -1.62], [-1.11, -1.14, -0.45], [-0.56, 0.29, -1.4]]}], "infrared_active_frequencies_cm-1": [120, 120, 229, 234, 267, 326, 375, 479, 542, 547, 563, 619, 642], "permittivity_that_each_adds": [1.7, 1.89, 0.01, 0.0, 0.21, 0.28, 0.02, 0.61, 0.07, 0.17, 0.08, 0.27, 1.16], "other_optical_frequencies_cm-1": [316, 613, 728], "highest_polar_longitudinal_frequency_cm-1": 709}, "ground_state": {"method": "r²SCAN+U", "program": "dft", "energy_above_hull_meV_per_atom": 50, "magnetic_order": "antiferromagnetic"}, "notes_on_the_results": {"notes": ["Of the 6.46 that the ions add to the mean permittivity, 1.89 comes from the vibration at 120 cm⁻¹ (kinetic energy 57% Sr and 35% O), 1.70 from that at 119 cm⁻¹ (74% Sr and 10% O) and 1.16 from that at 642 cm⁻¹ (91% O). The polar vibrations' mean frequency, weighted by what each adds and taken over inverse squares, is 157 cm⁻¹.", "The lowest optical vibration's kinetic energy is 74% Sr and 10% O, and the highest one's 100% O.", "Where the gap without exact exchange is narrow or closed, as it is here, HSE06's electronic permittivity can be far off.", "For comparison, the crystal was relaxed again and calculated wholly in PBEsol, with a U of 3.32 eV on Co and 3.5 eV on Ru. Its volume there is 1.2% smaller. Its gap on the k-mesh is then 0.20 eV. That gives a mean electronic permittivity of 15.97 and a static one of 21.9, with the lowest vibration at 117 cm⁻¹. That relaxation, and any run in PBEsol with phonons or Berry phases, count in this record's times, but not in its values.", "The remaining notes are on the crystal's structure and ground state.", "The crystal has moments on Ru, which has no U, and in our tests on such compounds the gap in r²SCAN+U was typically a third of HSE06's.", "The ground state leaves out spin–orbit coupling, which is strong on Ru, and can change or remove the moments, and with them the order and any gap."]}, "run_times": {"this_property": ["r²SCAN+U finite-difference Γ-point phonons with their ground state (18 atoms, 256 k-points, spin-polarised): 11 min on 16 vCPUs (Intel Xeon).", "r²SCAN+U single point with Berry-phase polarisation, 10 runs (18 atoms, 256 k-points, spin-polarised): 37 s to 1.8 min each on 16 vCPUs (Intel Xeon), summing to 12 min.", "HSE06 single point (18 atoms, 48 k-points, spin-polarised): 4.0 min on 16 vCPUs (Intel Xeon).", "HSE06 DFPT permittivity and Born charges with their ground state (18 atoms, 48 k-points, further k-points of its own for the field's response, spin-polarised): 4.5 min on 32 vCPUs (AMD EPYC).", "PBEsol+U single point, 13 runs (18 atoms, spin-polarised): from 9 s (32 k-points, light settings) to 27 s (48 k-points) on 4 vCPUs (AMD EPYC), summing to 3.5 min.", "PBEsol+U search for the lowest filling of the orbitals, 2 runs (18 atoms, 12 k-points, spin-polarised, light settings): 6 to 53 s each on 4 vCPUs (AMD EPYC).", "PBEsol+U relaxation (18 atoms, 108 k-points, spin-polarised, 6 steps): 16 s on 16 vCPUs (AMD EPYC).", "PBEsol+U single point with band energies, 3 runs (18 atoms, 256 k-points, spin-polarised): from 13 s (bands at 19 k-points) to 25 s (bands at 88 k-points) on 16 vCPUs (AMD EPYC), summing to 59 s.", "PBEsol+U DFPT Γ-point phonons, permittivity and Born charges with their ground state (18 atoms, 256 k-points, further k-points of its own for the field's response, spin-polarised): 3.9 min on 16 vCPUs (Intel Xeon).", "Together these used 11 vCPU-hours."]}}